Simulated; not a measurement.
{"formula": "Cs2Cd3Te4", "space_group": "Ibam", "property": "relaxed structure and ground state", "method": {"name": "r²SCAN+D4", "program": "dft", "in_general": "The crystal is relaxed with density functional theory in a plane-wave PAW code, using r²SCAN+D4, with spin. That is r²SCAN, a meta-GGA functional, with the D4 correction for dispersion forces. DFT starts from a learned potential's guess (PET-MAD or PET-OMat) where that lies near the starting structure, and from the starting structure too where the guess goes far. A few collinear magnetic orders are tried wherever a moment survives, and the relaxation keeps the starting symmetry unless such an order lowers it. All this is at 0 K, for perfectly ordered crystals, without zero-point energy, spin–orbit coupling or a Hubbard U. D4 adds an attraction between pairs of atoms, whose strength goes by their elements, their numbers of neighbours and their estimated charges, and a term for triples. For many elements the pairs' strength can change abruptly with the number of neighbours, which put steps of up to 40 meV per atom in the energies of their measured crystals as we scaled the cells. Such steps turned up with Be, Na, Mg, K, Ca, Cr, Mn, Fe, Co, Ni, Rb, Sr, Tc, Ru, Pd, In, Sn, Cs, Ba, Eu, Re, Os, Tl and Pb, though seldom with some of them. Smaller ones, of up to about 7 meV per atom, also turned up with some of the other elements, most often Mo and W.", "caveats": ["Spin–orbit coupling, which is left out, may narrow this gap. In our tests on 257 tellurides, pooled over methods from PBE and r²SCAN to hybrids and G₀W₀, it took 0.2 eV off the gap in the median, and up to 0.6."]}, "notes": ["The dispersion term of r²SCAN+D4 can change abruptly with an atom's number of neighbours. As we scaled measured crystals' cells, this put steps of up to 5 meV per atom in the energies of some with Cs. We didn't check this crystal or its elements' references for such a step. One could make its cell and energy wrong."], "values": {"volume_Å3_per_atom": 38.63, "density_g_per_cm3": 5.32, "formation_energy_eV_per_atom": -0.869, "band_gap_eV": 2.21, "least_direct_gap_eV": 2.21, "magnetic_order": "none"}, "structure": {"cell": {"a": 6.757, "b": 13.181, "c": 15.616}, "sites": [["Cs", "8j", 0.2308, 0.3779, 0], ["Cd", "4a", 0, 0, 0.25], ["Cd", "8g", 0, 0.2724, 0.25], ["Te", "16k", 0.2257, 0.8694, 0.3583]], "relaxed_in": "r²SCAN+D4", "starting_structure": "a measured one from the Crystallography Open Database", "before_relaxation": {"space_group": "Ibam", "cell": {"a": 6.667, "b": 13.01, "c": 15.39}, "sites": [["Cs", "8j", 0.2312, 0.378, 0], ["Cd", "4a", 0, 0, 0.25], ["Cd", "8g", 0, 0.2719, 0.25], ["Te", "16k", 0.2264, 0.8697, 0.3593]]}}, "measured": ["Measured at an unlisted temperature: a = 6.667 Å, b = 13.010 Å and c = 15.390 Å (Narducci and Ibers, Journal of Alloys and Compounds 306, 170, 2000; COD 1521662). The relaxed volume is 4.2% larger. In the measured cell, the relaxed fractional coordinates put every atom within 0.02 Å of its measured place."], "notes_on_the_results": {"notes": ["Relaxed Cs₂Cd₃Te₄: space group Ibam, 18 atoms in the primitive cell, 38.63 Å³ per atom, 5.32 g/cm³", "Neighbours: Cs has 8 Te (2 at 3.94, 4 at 4.01 and 2 at 4.07 Å) [CsTe₈ cube]. Cd1 has 4 Te at 2.85 Å [CdTe₄ tetrahedron, angles 106 to 115°]. Cd2 has 4 Te (2 at 2.82 and 2 at 2.95 Å) and 2 Cd at 3.43 Å [CdTe₄ tetrahedron, angles 101 to 126°]. Te has 3 Cd (1 at 2.82, 1 at 2.85 and 1 at 2.95 Å) and 4 Cs (1 at 3.94, 2 at 4.01 and 1 at 4.07 Å).", "Formation energy: −0.869 eV per atom, from bcc Cs (space group Im-3m), hcp Cd (space group P6_3/mmc) and trigonal Te (space group P3_121).", "Magnetism: no moments survive from a start with parallel spins.", "Band gap (r²SCAN+D4): 2.21 eV, direct, at Γ. Spin–orbit coupling, which is left out, may narrow this gap. In our tests on 257 tellurides, pooled over methods from PBE and r²SCAN to hybrids and G₀W₀, it took 0.2 eV off the gap in the median, and up to 0.6."]}, "run_times": {"this_calculation": ["r²SCAN+D4 single point (18 atoms, 24 k-points, spin-polarised): 1.8 min on 4 vCPUs (Intel Xeon).", "r²SCAN+D4 relaxation, 2 runs (18 atoms): 9 s (72 k-points, 2 steps) and 11 s (24 k-points, 5 steps) on 16 vCPUs (AMD EPYC).", "r²SCAN+D4 single point with band energies (18 atoms, 24 k-points, bands at 29 k-points): 10 s on 16 vCPUs (AMD EPYC).", "r²SCAN+D4 single point with band energies (18 atoms, 24 k-points, bands at 4 k-points): 48 s on 4 vCPUs (Intel Xeon).", "Together these used 19 vCPU-minutes."]}}